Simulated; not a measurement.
{"formula": "Ca2Pt3Al", "space_group": "R-3m", "property": "optical response and colour of a metal", "method": {"name": "r²SCAN", "program": "dft", "known_error": "In our tests on 21 metals, its reflectance near 633 nm missed the measured one by 4 percentage points in the median, but by 19 to 28 in copper, TiN and AuAl₂, and in an earlier test by 38 in VN."}, "notes": ["The spectrum is that of independent particles, without local fields or spin–orbit coupling. The free electrons' damping isn't calculated, but taken as 0.1 eV. The transitions between bands are smeared by 0.1 eV, and their lifetimes, which would smooth peaks and dips, are left out.", "A reflectance is a flat surface's at normal incidence, and the colour is that of its mirror reflection in daylight. They and ε are means over polarisations. The film is free-standing and has that mean ε, and the sunlight is AM1.5G. The sphere is far smaller than the wavelength, and a value for a range is a mean over photon energy.", "The lowest plasmon is taken as the first energy at which ε₁ rises through zero with an ε₂ under 2, or under 5 if that zero is sharp. The strongest peak of energy loss can lie far higher. Over 8 eV ε₁ often grazes zero, so the plasmon can be many eV wide, and another zero could have counted. Its energy hasn't been tested against measurement."], "structure": {"cell": {"a": 5.611, "c": 12.193}, "sites": [["Ca", "6c", 0, 0, 0.3748], ["Pt", "9d", 0.5, 0, 0.5], ["Al", "3a", 0, 0, 0]], "relaxed_in": "r²SCAN", "starting_structure": "a calculated one from the Alexandria database"}, "values": {"unscreened_plasma_energy_of_free_electrons_eV": 4.01, "least_unscreened_plasma_energy_over_polarisations_eV": 3.95, "polarisation_of_plasmon_and_onset": "none, as they are those of the mean ε", "lowest_plasmon_eV": 11.76, "interband_onset_eV": null, "reflectance_percent": {"450 nm": 51, "550 nm": 65, "633 nm": 68, "650 nm": 68}, "permittivity_at_633_nm": {"ε1": -9.7, "ε2": 20}, "interband_ε2": {"0.5 eV": 43, "0.75 eV": 65, "1 eV": 46, "1.25 eV": 28, "1.5 eV": 29, "2 eV": 19, "3 eV": 8.2, "5 eV": 4.7}, "plasmonic_quality_−ε1/ε2_at_633_nm": 0.48, "colour_CIELAB": {"L*": 84, "a*": -1, "b*": 12, "C*": 12}, "sunlight_absorbed_by_an_opaque_piece_percent": 37, "daylight_through_a_10_nm_film_percent": 28, "width_of_hyperbolic_range_eV": 0.0, "absorption_of_a_small_sphere_in_water_um2_per_um3": {"400 to 700 nm": 23, "700 to 1350 nm": 3.9}, "mean_interband_ε2_from_800_to_2500_nm": 44}, "ground_state": {"method": "r²SCAN", "program": "dft", "energy_above_hull_meV_per_atom": 0, "magnetic_order": "none"}, "notes_on_the_results": {"notes": ["The free electrons' plasma energy is 4.01 eV (3.9 across c and 4.1 along c). The mean ε₁ first rises through zero at 0.48 eV, but with an ε₂ of 54 that is too damped to count as a plasmon. The lowest zero that is sharp, or has little loss, is the plasmon at 11.76 eV.", "Up to 8 eV, the mean ε₂ of the transitions between bands has local peaks of 65 at 0.8 eV and 6.0 at 5.8 eV. It is already over 1 at 0.3 eV, the lowest energy that is looked at, so no onset is given. A clear window, in which it stays under 1 just above the plasmon, is looked for only where the plasmon lies under 5 eV.", "At 633 nm, by axis, ε is −6.7 + 26i across c and −16 + 8.7i along c. Depending on the polarisation, it reflects 63% across c and 80% along c, a contrast of 17 points.", "Between 0.5 and 5 eV, a small sphere of it in water absorbs with its most prominent peak at 4.84 eV, where its cross-section for each volume is 76 μm² per μm³ and ε is −0.70 + 4.6i for the polarisation that absorbs most. The sphere's plasmon needs ε₁ near −3.5 and a small ε₂.", "From 6.05 eV to 7.05 eV, ε₁ is negative for one polarisation and positive for another, and that is the widest of several such stretches. But to count as hyperbolic it has to be larger in size than ε₂ in both, and no such range is 0.05 eV wide. Within that stretch it comes nearest at 6.73 eV, where ε is 0.50 + 3.9i across c and −0.55 + 4.2i along c."]}, "run_times": {"this_property": ["r²SCAN single point with independent-particle optics (6 atoms, 676 k-points, 58 empty bands): 34 min on 4 vCPUs (AMD EPYC)."]}}